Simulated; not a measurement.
{"formula": "Ir2S3", "space_group": "Pbcn", "property": "core-level shift in X-ray photoemission", "of": {"line": "S 2p", "reference": "2H-TaS₂, in space group 194"}, "method": {"name": "r²SCAN without spin–orbit coupling, with a core electron taken out of one atom in a supercell of 40 atoms, and the valence electrons relaxed (ΔSCF). Our own script subtracts the reference crystal's result", "program": "VASP 6.6.1, with our DFT code and pydefect 0.10.1 for a charged supercell's images", "known_error": "In our tests on 31 lines of mostly covalent crystals with a gap and no oxygen or halogen, it missed the measured shifts by 0.3 eV on average, usually too high, and by about 0.9 in diamond, AlN and ZnS, while in ionic oxides most shifts were about 1 eV too high."}, "notes": ["The hole leaves the supercell charged. The screening part includes a correction of +0.15 eV for its periodic images, with the electrons' permittivity of 15.3 to 17.3 that our DFT code gives in r²SCAN.", "Counted from the valence band's top, as the known error's measurements of such crystals are too, a shift tells as much of that top as of the atom's charge. Counted from the Fermi level, as most spectra are, the line would lie higher by up to that top's real distance from the conduction band. The top is r²SCAN's, whose error differs between kinds of state, so a small shift between two crystals with unlike tops may be the functional's.", "The sites of S are numbered as the structure lists them, and a value without a site is the mean over its atoms.", "A positive shift is a higher binding energy than the reference's. The initial-state part is from the level's depth in the ground state, and the screening part is positive where the hole is screened less well than in the reference. Satellites, vibrations and surfaces are left out.", "The level's depth is from the crystal's own cell, and the screening part from two runs of the supercell with the same settings, with the hole and without. There the hole's atom is a species of its own, and the others may have softer PAW files.", "The reference was calculated at its measured structure."], "structure": {"cell": {"a": 8.502, "b": 6.027, "c": 6.167}, "sites": [["Ir", "8d", 0.1078, 0.2493, 0.0297], ["S", "4c", 0, 0.5452, 0.25], ["S", "8d", 0.1502, 0.1093, 0.391]], "relaxed_in": "r²SCAN", "starting_structure": "a calculated one from the Materials Project"}, "values": {"binding_energy_from_the_valence_band_top_eV": 162.49, "binding_energy_shift_eV": 1.68, "initial_state_part_eV": 1.61, "screening_part_eV": 0.07, "binding_energy_from_the_valence_band_top_by_site_eV": {"S1": 162.54, "S2": 162.46}, "binding_energy_shift_by_site_eV": {"S1": 1.73, "S2": 1.65}, "initial_state_part_by_site_eV": {"S1": 1.63, "S2": 1.6}, "screening_part_by_site_eV": {"S1": 0.1, "S2": 0.05}, "counted_from": "the valence band's top", "reference_counted_from": "the Fermi level"}, "ground_state": {"method": "r²SCAN", "program": "our DFT code", "energy_above_hull_meV_per_atom": 0, "magnetic_order": "none"}, "notes_on_the_results": {"notes": ["The remaining notes are on the crystal's structure and ground state.", "At its size, the gap in r²SCAN is typically 20 to 40% too narrow, by our tests, and can be under half the real one."]}, "run_times": {"this_property": ["Our DFT code, r²SCAN DFPT permittivity and Born charges with their ground state (20 atoms, 96 k-points, further k-points of its own for the field's response): 71 s on 16 vCPUs (AMD EPYC).", "pydefect, image-charge correction: 1 s on 4 vCPUs (Intel Xeon).", "Its runs, timed or not, include those on its reference."]}}